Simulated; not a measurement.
{"material": "amorphous SiO₂/largely crystalline HfO₂ with an oxide layer of 75% Yb and 25% Ta", "family": "dipole layers between amorphous silica and largely crystalline hafnia", "design": {"dopant": "Yb", "codopant": "Ta", "share": 25}, "added_cations_1e14_per_cm2": {"Ta": 1.81, "Yb": 5.44}, "method": "Learned potentials made this structure. NEP89 quenched the two films, and PET-MAD relaxed them, and then, with every mass set to 25 u, melted the middle of the stack at 5000 K, held it at 3200 K for 4.5 ps, cooled it to 1400 K in 9 ps and then to 100 K, and relaxed it. r²SCAN in VASP at 420 eV (PAW, Γ point, dipole correction) then relaxed it for up to 12 steps, towards 0.12 eV/Å. Atoms tagged 0 stayed where the potentials put them, and those tagged 2 moved as one body. A threshold shift is the vacuum step of a blank, which is the same stack with a layer of HfO₂, less this stack's. The learned potential is poor for open 4f shells, so it melted Lu in place of Yb, and only the DFT relaxation tells the two apart. There Yb is trivalent, with its 4f electrons held in the core, so their levels are left out of the gap. Our DFT code has no PAW file of Eu, Gd or Yb with 4f in the core, so VASP calculated these cells. The undoped ones are our DFT code's.", "check_against_measurements": "This method missed its check: for six elements, differences between mean shifts were 0.32 V off, where 0.25 was allowed and predicting no change gives 0.44. That supports a large change's direction, and not its size. The other quantities are unchecked. No measured shift was compared for Yb.", "limits": "There is no silicon channel, gate metal or fixed charge, and the layer was put at the interface by hand. The potentials have no explicit long-range electrostatics. PET-MAD's energies favour large dipoles more than r²SCAN's do, so it probably exaggerates differences between layers. The slab's free faces can set its gap. The melt's height is fixed by an assumed volume for each oxide, which the added thickness mostly repeats.", "note": "This is one small glass. Its step scatters from glass to glass by 0.6 to 1.2 V, depending on the layer, so only the mean of many is a prediction. A state's shares are of its weight inside VASP's PAW spheres, and another division would give other shares.", "zero_of_the_shifts": "The blank only adds HfO₂ to HfO₂, which should shift nothing, yet its vacuum step lies 0.26 ± 0.05 V from that of the stack with no layer, for an unknown cause. So the zero of these shifts is unsure by about that much, and those from the blank were mostly more negative than the measured ones.", "threshold_shift_of_all_cells_V": {"mean": 0.003, "standard_error": 0.075, "cells": 128, "mean_from_the_stack_with_no_layer": 0.268}, "r2SCAN": {"vacuum_step_hafnia_less_silica_eV": -2.014, "slab_gap_eV": 3.537, "highest_filled_state_shares": {"O": 0.96, "Si": 0.02, "Hf": 0.0, "Yb": 0.03, "Ta": 0.0}, "lowest_empty_state_shares": {"O": 0.14, "Si": 0.0, "Hf": 0.86, "Yb": 0.0, "Ta": 0.0}, "threshold_shift_V": 0.592, "largest_force_left_eV_per_angstrom": 1.441, "dopants": {"Ta": {"effective_coordination_number": 4.78, "oxygen_bond_angstrom": 1.934, "share_of_its_oxygens_on_Si": 0.09, "share_of_its_oxygens_on_Hf": 0.64}, "Yb": {"effective_coordination_number": 5.2, "oxygen_bond_angstrom": 2.199, "share_of_its_oxygens_on_Si": 0.35, "share_of_its_oxygens_on_Hf": 0.58}}, "Si_O_Si_bridges": 43, "oxygens_on_one_Si": 10, "O_O_bonds": 0}, "structure_from_the_learned_potentials": {"cell_angstrom": [10.5, 10.5, 29.0], "elements": "O O Si O O O O O O Si Si O Si Si Si O O O Si O O O Si O O O Si Si O O Si O O O Si O Si O O Si O O O O O Si O Si O Si Si O O Si Si Si O O O O O Si O O O O Si Si O O O O Hf Hf O Hf O O Hf O Hf O O Hf Hf O Hf O Hf O O O O O O Hf O O O O O Hf O Hf O O Hf Hf O O Hf O O O O O O O O O Hf O O O O Hf O O Hf Hf Hf O O Hf O Hf Hf O O O O O Hf O Yb O O O O Yb Yb O O O O O O Yb O O Yb Yb O O Ta Ta", "tags": "1000010001111101010001000001111010010001110111011001110010010001001010101112121211112221212222111111221111212121222121221211221211112222222211221111111111111111111111", "positions_angstrom": [[5.328, 4.473, 10.02], [2.27, 1.735, 8.248], [4.449, 5.534, 6.05], [8.019, 7.15, 5.057], [8.524, 3.012, 6.282], [0.247, 5.053, 10.372], [5.318, 6.712, 5.309], [0.569, 9.319, 8.497], [6.514, 10.289, 7.548], [2.993, 0.766, 9.432], [3.173, 7.629, 11.622], [5.701, 8.757, 9.482], [0.949, 1.59, 11.657], [9.472, 1.002, 13.65], [6.81, 8.898, 8.365], [0.012, 6.106, 14.343], [5.598, 1.404, 5.685], [8.329, 9.034, 8.987], [6.651, 0.181, 5.95], [6.735, 7.722, 7.255], [9.37, 0.597, 7.701], [5.086, 1.731, 14.949], [8.494, 4.187, 7.394], [1.124, 5.967, 8.173], [9.398, 8.479, 6.748], [2.342, 7.92, 7.026], [1.857, 1.486, 6.66], [9.879, 3.717, 10.028], [9.176, 2.546, 13.25], [2.442, 8.038, 13.044], [9.014, 5.55, 14.756], [7.057, 4.287, 8.095], [8.216, 4.813, 13.519], [2.818, 5.676, 5.956], [5.484, 4.293, 8.44], [4.153, 6.349, 11.62], [4.62, 2.615, 6.182], [8.17, 0.663, 5.513], [8.886, 5.684, 6.978], [5.204, 9.821, 10.615], [0.069, 0.469, 12.546], [8.083, 6.765, 15.222], [1.88, 10.378, 6.428], [0.013, 2.34, 10.549], [1.521, 2.592, 12.74], [1.544, 5.792, 9.751], [4.791, 5.529, 7.645], [8.159, 3.55, 12.426], [6.571, 10.095, 11.46], [1.972, 9.331, 7.661], [1.638, 6.504, 6.706], [8.544, 3.951, 10.928], [2.003, 0.784, 10.708], [4.09, 4.815, 11.022], [9.27, 1.555, 6.378], [6.573, 7.714, 5.635], [1.858, 7.174, 10.653], [0.367, 1.914, 6.101], [4.869, 4.063, 5.45], [7.299, 2.048, 16.414], [4.868, 2.918, 7.784], [9.285, 6.987, 6.096], [3.149, 9.836, 8.653], [6.72, 2.932, 12.613], [9.59, 3.572, 8.422], [6.321, 9.27, 5.163], [7.569, 9.373, 12.568], [9.541, 9.507, 8.004], [4.026, 3.804, 12.218], [3.066, 2.214, 5.863], [2.812, 4.826, 9.973], [0.346, 6.641, 5.705], [6.28, 7.076, 18.626], [8.084, 4.634, 19.861], [10.086, 0.704, 20.343], [3.02, 0.743, 22.406], [9.691, 8.74, 19.818], [8.269, 9.834, 21.927], [4.946, 10.022, 19.708], [6.518, 7.43, 23.94], [0.254, 10.068, 16.468], [2.746, 3.051, 19.583], [9.537, 3.398, 19.137], [4.56, 4.033, 19.779], [10.019, 5.99, 22.417], [3.015, 4.616, 23.89], [8.273, 3.326, 23.513], [9.928, 1.035, 15.243], [4.771, 8.577, 23.511], [6.851, 8.931, 19.067], [1.271, 7.106, 22.124], [4.768, 1.861, 22.12], [4.77, 7.109, 22.122], [3.017, 9.867, 23.874], [8.105, 0.131, 13.534], [8.373, 10.272, 19.624], [4.412, 8.137, 19.108], [6.508, 6.01, 20.334], [10.037, 5.686, 20.298], [10.246, 8.238, 17.04], [10.018, 7.429, 23.939], [3.02, 5.99, 22.417], [0.995, 5.685, 18.205], [0.956, 4.152, 19.55], [1.533, 8.084, 19.205], [8.196, 6.211, 18.426], [6.518, 5.993, 22.414], [5.923, 0.588, 16.321], [10.023, 2.176, 23.933], [1.285, 0.281, 18.072], [8.27, 8.58, 23.512], [0.899, 9.116, 14.736], [8.274, 4.585, 21.934], [1.274, 1.86, 22.115], [1.265, 9.832, 21.926], [6.563, 0.621, 20.287], [6.522, 9.872, 23.883], [3.049, 0.207, 20.216], [4.775, 9.833, 21.927], [10.024, 4.618, 23.891], [2.933, 6.819, 18.662], [3.019, 2.173, 23.94], [4.444, 3.364, 17.574], [5.633, 6.756, 16.705], [4.765, 4.582, 21.934], [4.769, 3.326, 23.515], [4.5, 9.133, 15.265], [6.52, 4.619, 23.885], [6.43, 7.924, 15.226], [1.129, 9.936, 19.865], [10.037, 7.174, 18.675], [2.906, 6.245, 16.667], [8.268, 7.109, 22.122], [10.021, 0.741, 22.407], [6.519, 2.179, 23.936], [1.27, 8.576, 23.511], [6.519, 0.744, 22.408], [3.022, 7.426, 23.943], [10.019, 9.87, 23.882], [8.271, 1.86, 22.12], [1.027, 3.176, 17.474], [2.894, 5.598, 20.235], [1.272, 3.325, 23.513], [1.27, 4.581, 21.932], [6.645, 3.146, 14.659], [9.108, 0.38, 17.836], [4.696, 5.577, 18.499], [4.007, 8.96, 11.298], [8.926, 8.541, 12.27], [9.324, 2.448, 17.121], [1.13, 4.933, 16.088], [4.523, 0.738, 10.088], [9.391, 4.401, 15.894], [7.056, 9.486, 16.147], [3.284, 0.402, 13.255], [6.477, 3.487, 19.622], [5.506, 4.8, 15.049], [0.204, 7.905, 13.16], [4.734, 0.522, 17.944], [6.53, 8.407, 13.341], [2.78, 1.841, 17.598], [3.366, 2.568, 13.672], [2.301, 0.424, 15.824], [2.934, 3.947, 15.461], [2.878, 9.668, 14.469], [4.369, 4.939, 16.48]]}, "structure_after_r2SCAN": {"cell_angstrom": [10.5, 10.5, 29.0], "elements": "O O Si O O O O O O Si Si O Si Si Si O O O Si O O O Si O O O Si Si O O Si O O O Si O Si O O Si O O O O O Si O Si O Si Si O O Si Si Si O O O O O Si O O O O Si Si O O O O Hf Hf O Hf O O Hf O Hf O O Hf Hf O Hf O Hf O O O O O O Hf O O O O O Hf O Hf O O Hf Hf O O Hf O O O O O O O O O Hf O O O O Hf O O Hf Hf Hf O O Hf O Hf Hf O O O O O Hf O Yb O O O O Yb Yb O O O O O O Yb O O Yb Yb O O Ta Ta", "tags": "1000010001111101010001000001111010010001110111011001110010010001001010101112121211112221212222111111221111212121222121221211221211112222222211221111111111111111111111", "positions_angstrom": [[5.266, 4.508, 10.008], [2.27, 1.735, 8.248], [4.449, 5.534, 6.05], [8.019, 7.15, 5.057], [8.524, 3.012, 6.282], [0.111, 5.099, 10.387], [5.318, 6.712, 5.309], [0.569, 9.319, 8.497], [6.514, 10.289, 7.548], [2.961, 0.763, 9.438], [3.062, 7.591, 11.549], [5.654, 8.736, 9.443], [0.881, 1.557, 11.63], [9.276, 0.903, 13.521], [6.81, 8.898, 8.365], [-0.426, 5.922, 14.173], [5.598, 1.404, 5.685], [8.327, 9.03, 8.987], [6.651, 0.181, 5.95], [6.735, 7.722, 7.255], [9.37, 0.597, 7.701], [5.006, 1.439, 14.899], [8.494, 4.187, 7.394], [1.124, 5.967, 8.173], [9.398, 8.479, 6.748], [2.342, 7.92, 7.026], [1.857, 1.486, 6.66], [9.81, 3.704, 10.029], [8.897, 2.444, 13.192], [2.18, 7.887, 12.906], [8.576, 5.37, 14.61], [7.057, 4.287, 8.095], [7.82, 4.692, 13.306], [2.818, 5.676, 5.956], [5.484, 4.293, 8.44], [4.033, 6.309, 11.631], [4.62, 2.615, 6.182], [8.17, 0.663, 5.513], [8.886, 5.684, 6.978], [5.121, 9.784, 10.577], [-0.13, 0.466, 12.393], [7.585, 6.49, 15.158], [1.88, 10.378, 6.428], [0.038, 2.364, 10.493], [1.447, 2.513, 12.755], [1.469, 5.733, 9.738], [4.791, 5.529, 7.645], [7.865, 3.378, 12.281], [6.462, 10.042, 11.444], [1.972, 9.331, 7.661], [1.638, 6.504, 6.706], [8.411, 3.798, 10.849], [1.975, 0.749, 10.719], [4.018, 4.773, 11.016], [9.27, 1.555, 6.378], [6.573, 7.714, 5.635], [1.774, 7.152, 10.552], [0.367, 1.914, 6.101], [4.869, 4.063, 5.45], [7.043, 2.147, 16.411], [4.868, 2.918, 7.784], [9.285, 6.987, 6.096], [3.149, 9.836, 8.653], [6.475, 2.68, 12.51], [9.59, 3.572, 8.422], [6.321, 9.27, 5.163], [7.421, 9.207, 12.487], [9.541, 9.507, 8.004], [3.944, 3.753, 12.196], [3.066, 2.214, 5.863], [2.709, 4.75, 10.005], [0.346, 6.641, 5.705], [5.522, 6.897, 18.394], [7.367, 4.478, 19.601], [9.209, 0.6, 20.108], [2.184, 0.676, 22.131], [8.963, 8.606, 19.561], [7.434, 9.768, 21.652], [4.238, 9.794, 19.458], [5.683, 7.363, 23.665], [-0.2, 9.714, 16.141], [2.102, 2.924, 19.624], [8.918, 3.279, 19.03], [3.888, 3.95, 19.59], [9.184, 5.924, 22.142], [2.18, 4.55, 23.616], [7.437, 3.259, 23.238], [9.699, 0.89, 15.132], [3.935, 8.511, 23.236], [6.02, 8.74, 18.99], [0.435, 7.04, 21.85], [3.933, 1.795, 21.845], [3.934, 7.042, 21.847], [2.182, 9.8, 23.599], [7.997, -0.088, 13.479], [7.506, 10.101, 19.489], [3.65, 7.975, 18.801], [5.693, 5.828, 20.083], [9.26, 5.62, 20.051], [9.443, 8.05, 16.76], [9.182, 7.362, 23.665], [2.184, 5.923, 22.142], [0.249, 5.621, 17.953], [0.33, 4.097, 19.379], [0.797, 8.09, 18.759], [7.433, 6.053, 18.205], [5.683, 5.926, 22.139], [5.82, 0.618, 16.459], [9.188, 2.11, 23.659], [0.118, 0.45, 17.864], [7.434, 8.514, 23.237], [0.385, 8.848, 14.43], [7.439, 4.518, 21.659], [0.438, 1.794, 21.84], [0.43, 9.766, 21.652], [5.727, 0.516, 20.073], [5.686, 9.806, 23.608], [2.209, 0.14, 19.674], [3.94, 9.767, 21.653], [9.189, 4.552, 23.616], [2.154, 6.715, 18.346], [2.184, 2.106, 23.665], [3.659, 3.192, 17.494], [5.067, 6.514, 16.469], [3.93, 4.516, 21.66], [3.934, 3.259, 23.24], [4.025, 8.537, 14.954], [5.685, 4.553, 23.61], [5.948, 7.737, 15.027], [0.194, 9.83, 19.557], [9.268, 7.027, 18.4], [2.278, 6.059, 16.422], [7.433, 7.043, 21.848], [9.186, 0.675, 22.132], [5.684, 2.112, 23.661], [0.434, 8.51, 23.236], [5.684, 0.677, 22.133], [2.187, 7.36, 23.668], [9.184, 9.804, 23.607], [7.436, 1.794, 21.845], [0.588, 3.127, 17.492], [2.052, 5.536, 19.961], [0.437, 3.258, 23.238], [0.434, 4.514, 21.657], [6.522, 3.03, 14.587], [7.972, 0.204, 17.722], [3.943, 5.473, 18.277], [3.898, 8.93, 11.262], [8.743, 8.367, 12.064], [9.067, 2.072, 17.193], [0.62, 4.674, 15.894], [4.482, 0.733, 10.1], [8.93, 4.154, 15.684], [6.501, 9.289, 15.976], [2.8, 0.313, 13.57], [5.756, 3.333, 19.434], [5.047, 4.359, 15.002], [-0.051, 7.563, 12.816], [4.201, 0.401, 17.784], [6.38, 8.206, 13.198], [2.153, 1.528, 17.858], [3.305, 2.483, 13.637], [1.811, -0.524, 16.18], [2.483, 3.832, 15.184], [2.444, 9.29, 14.44], [3.793, 4.73, 16.31]]}, "run_times": ["melt and quench of 2 cells with the learned potential PET-MAD, 64 runs (166 atoms): 2,061 to 5,567 s each on 4 vCPUs (AMD EPYC, Intel Xeon).", "r²SCAN relaxation in VASP, 128 runs (166 atoms): 935 to 7,889 s each on 16 vCPUs (AMD EPYC, Intel Xeon).", "HSE06 single point in VASP, 4 runs (166 atoms): 1,552 to 1,945 s each on 16 vCPUs (AMD EPYC)."]}